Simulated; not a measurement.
{"formula": "K3ZnH5", "space_group": "I4/mcm", "property": "Bader charges", "method": {"name": "r²SCAN, with Bader's analysis of the density", "program": "our DFT code", "known_error": "In our tests on over 100 crystals, our DFT code's and VASP's mean charges of an element differed by 0.01 e in the median, and by about 0.3 e at most, in perchlorates, where our DFT code's match a calculation with all the electrons."}, "notes": ["Sites are numbered by element in the order of the structure's list, and are given only where an element's atoms differ by 0.05 e or more.", "A Bader charge is not an oxidation state: in a salt it's usually smaller, and in an alloy it also counts how the atoms share the space.", "Our own script averages the atoms' charges, and gives any maximum of the density on a bond between two like atoms of a non-metal or metalloid to those atoms.", "The remaining notes are on the crystal's structure and ground state.", "The gap in r²SCAN is typically 20 to 30% too narrow, by our tests."], "values": {"mean_charges_e": {"K": 0.8, "Zn": 0.58, "H": -0.6}, "charges_of_unlike_sites_e": {"H1": -0.77, "H2": -0.56}, "mean_basin_volumes_Å3": {"K": 22.0, "Zn": 17.3, "H": 14.3}}, "structure": {"cell": {"a": 7.462, "c": 11.124}, "sites": [["K", "4a", 0, 0, 0.25], ["K", "8h", 0.179, 0.679, 0], ["Zn", "4b", 0, 0.5, 0.25], ["H", "4c", 0, 0, 0], ["H", "16l", 0.125, 0.625, 0.3379]], "relaxed_in": "r²SCAN", "starting_structure": "a measured one, of the deuterated compound, from the Crystallography Open Database"}, "ground_state": {"method": "r²SCAN", "program": "our DFT code", "energy_above_hull_meV_per_atom": 0, "magnetic_order": "none"}, "run_times": {"this_property": ["Our DFT code, r²SCAN single point with Bader charges (18 atoms, 5×5×5 k-mesh): 11 s on 4 vCPUs (AMD EPYC)."]}}